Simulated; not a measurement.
{"material": "amorphous Zr₂Al₂O₇", "defect": "interstitial Cu", "method": "These results are calculated by density functional theory, in the hybrid HSE06 unless a key names another functional. The film is modelled by 6 periodic cells, with no surface, which were chosen from 8 for a low energy and a wide gap. First the learned potential PET-MAD-S 1.6 quenched them from the melt at about 60 K/ps, with springs to keep hot anions from pairing. r²SCAN then aged each by keeping whichever of over 100 local disturbances lowered it, and r²SCAN+rVV10 relaxed it to zero stress. Plain r²SCAN then relaxed its atoms once more. Each site is a random hollow of a cell. The film only relaxes about the defect, and isn't melted or annealed with it, so an impurity that was there during growth may be bonded otherwise. The search can move the defect by a bond or more, and to another place at each charge. Our plane-wave PAW DFT code relaxed each charge at fixed volume and spin, first in r²SCAN (500 eV) from distorted starts and from the neighbouring charges' structures, and then in HSE06 (450 eV) from the best of those, at Γ. Spin–orbit coupling and zero-point motion are left out. Charged cells have Kumagai and Oba's correction, and vertical levels that of Gake et al., both in our own code, with the film's dielectric constants from perturbation theory in r²SCAN, at Γ in one to three of its cells.", "known_error": "In our tests, mostly on vacancies, H and main-group guests in oxides and nitrides, a site's thermodynamic level in HSE06 moved by 0.05 eV in VASP at the same structures (root mean square), by 0.2 in a cell four times as large, and by 0.2 with 60% more starts, which moved a mean of six sites by 0.1. Most hardly moved, and a few by 1 eV or more. Those starts moved HSE06's vertical levels by 0.4 eV, and formation energies in both HSE06 and r²SCAN by 0.2, apart from two sites in Si₃N₄. Where we compared them, HSE06's gaps of such cells lay from about 1.5 eV under measured ones (SiO₂ and AlN) to about 1 over (Nb₂O₅), so whether a level near an edge is in a real film's gap isn't settled.", "check_against_measurements": "In HSE06, eleven vertical levels in amorphous oxides were 0.9 eV from measured absorption, photoemission and detrapping energies (root mean square), which misses our bar of 0.6, though an absorption also has the attraction that these leave out. The error in a change was 1.2 eV, against 2.1 for predicting none. HSE06's thermodynamic levels in two silicate glasses failed against redox potentials in melts: under 80% of pairs were in order, and changes were worse than predicting none. A melt compensates each charge and these cells don't, and the errors follow the defect's charge, by about 1 eV for each unit.", "definitions": "A level is the Fermi level at which two relaxed charges are equal in energy, whatever barrier lies between them. A vertical level keeps the atoms of its first charge, and has no attraction between electron and hole. Each method's edges are its own highest filled and lowest empty levels of the same cell with nothing added. They can be tail states, and they and the film's own traps can lie on the miscoordinated atoms that a fast quench leaves. U is the level at which a charge gains an electron less that at which it loses one. It is given only at sites where every carrier is on or beside the defect, and the spin on the Cu changes in both steps with no bond between anions made or broken, so its mean needn't be the difference of the mean levels. A carrier counts as spread if under about half of it lies in a sphere of 15 atoms' volume. So small a cell can't hold a shallow, hydrogen-like state. A state with no unpaired electron is spin-restricted. Each method has its own state of each charge, which is the lowest that it found, except that one with a spread carrier has to be 0.7 eV lower to count, and one with a carrier trapped elsewhere 0.5 eV. Charges that weren't tried can be lower, as the film itself can trap further carriers. A bond is any contact within 0.45 Å of the covalent radii's sum that no third atom bridges at over 80°. Formation energies have the Fermi level at the method's own valence edge, and exchange atoms with fcc Cu. They leave out what the glass itself gained, where undoing the defect shows a gain. If the Cu held all the change, its formal valence would be the charge. An atom's spin or share is that in its Voronoi cell.", "charges_tried": ["+3", "+2", "+1", "0", "−1"], "site": "3 of 6", "place_angstrom": [7.96, 0.66, 1.93], "the_host_cells_atoms_by_number_of_bonds_in_r2scan": {"Al": {"4": 6, "5": 11, "6": 3}, "O": {"2": 1, "3": 41, "4": 27, "5": 1}, "Zr": {"6": 5, "7": 9, "8": 6}}, "structure_before_relaxing_made_from_the_r2scan_host": {"lattice_angstrom": [[10.714, -0.112, -0.117], [-0.111, 10.955, 0.181], [-0.117, 0.184, 10.579]], "positions_angstrom": {"Al1": [8.22, 5.97, 4.53], "Al2": [-0.12, 9.54, 8.45], "Al3": [1.67, 11.92, 8.99], "Al4": [3.03, 5.37, 9.95], "Al5": [2.36, 6.04, 5.57], "Al6": [3.88, 1.42, 3.73], "Al7": [2.24, 8.37, 7.06], "Al8": [3.09, 9.42, 4.25], "Al9": [5.32, 5.04, 1.35], "Al10": [0.44, 10.5, 5.94], "Al11": [8.19, 6.18, 1.5], "Al12": [6.21, 10.92, 4.42], "Al13": [10.07, 7.25, 6.2], "Al14": [9.05, 4.87, 7.51], "Al15": [2.43, 8.72, 9.98], "Al16": [0.48, 9.7, 2.77], "Al17": [6.4, 0.67, 9.99], "Al18": [9.58, 0.92, 4.0], "Al19": [8.04, 8.99, 10.18], "Al20": [10.27, 1.46, 7.39], "O21": [3.46, 7.43, 6.14], "O22": [1.35, 4.75, 6.34], "O23": [5.18, 2.95, 7.46], "O24": [4.55, 4.38, 10.53], "O25": [7.58, 3.0, 1.59], "O26": [10.49, 10.19, 4.18], "O27": [0.03, 1.33, 9.42], "O28": [7.52, 8.66, 8.51], "O29": [3.18, 10.85, 3.2], "O30": [9.52, 5.05, 0.88], "O31": [9.71, 9.64, 9.77], "O32": [1.08, 7.31, 6.11], "O33": [3.54, 7.08, 9.63], "O34": [7.69, 10.77, 10.78], "O35": [8.66, 0.64, 7.5], "O36": [5.28, 4.23, 2.88], "O37": [8.04, 10.95, 4.48], "O38": [4.25, 8.09, 3.63], "O39": [9.62, 4.55, 9.16], "O40": [3.62, 9.01, 1.01], "O41": [9.45, 2.41, 0.06], "O42": [1.24, 5.3, 9.75], "O43": [9.86, 9.13, 6.68], "O44": [9.32, 5.28, 5.77], "O45": [4.66, 10.03, 5.07], "O46": [3.22, 2.28, 2.34], "O47": [9.79, 1.19, 2.27], "O48": [10.56, 1.17, 5.52], "O49": [6.85, 3.41, 5.56], "O50": [5.54, 9.14, 7.09], "O51": [0.85, 3.25, 1.36], "O52": [8.86, 7.26, 0.18], "O53": [2.43, 5.87, 3.78], "O54": [8.99, 2.66, 4.07], "O55": [9.31, 3.02, 7.04], "O56": [4.94, 0.8, 0.14], "O57": [1.74, 8.62, 3.27], "O58": [7.41, 7.53, 2.46], "O59": [2.77, 5.2, 1.28], "O60": [2.07, 10.51, 10.01], "O61": [8.18, 5.06, 3.06], "O62": [6.55, 6.13, 5.12], "O63": [6.73, 2.38, 9.48], "O64": [6.9, 5.35, 0.56], "O65": [1.14, 8.31, 8.6], "O66": [1.11, 2.54, 7.71], "O67": [3.78, 1.5, 5.49], "O68": [9.22, 7.45, 4.58], "O69": [6.28, -2.27, 10.36], "O70": [6.42, 0.61, 5.99], "O71": [7.17, 8.8, 5.33], "O72": [0.19, 4.42, 3.54], "O73": [3.35, 1.3, 7.99], "O74": [9.58, 9.36, 1.94], "O75": [1.88, 2.93, 4.71], "O76": [3.47, 9.21, 8.28], "O77": [1.38, 7.54, 0.54], "O78": [9.65, 6.64, 7.86], "O79": [4.77, 6.65, 1.66], "O80": [1.06, -0.05, 1.41], "O81": [2.39, 2.13, 10.19], "O82": [5.61, 6.62, 7.51], "O83": [6.43, 9.87, 2.97], "O84": [0.66, 10.96, 7.73], "O85": [7.36, 4.45, 8.02], "O86": [3.86, 4.81, 5.86], "O87": [3.2, 4.16, 8.53], "O88": [5.94, 11.2, 8.5], "O89": [2.13, 9.81, 5.86], "O90": [5.67, 1.46, 3.52], "Zr91": [3.04, 0.32, 0.98], "Zr92": [10.71, 3.5, 5.26], "Zr93": [9.77, 0.45, 11.0], "Zr94": [5.72, 4.83, 6.61], "Zr95": [4.5, 0.0, 6.83], "Zr96": [7.2, 2.18, 7.24], "Zr97": [2.76, 7.1, 2.16], "Zr98": [7.54, 9.91, 7.02], "Zr99": [5.23, 8.06, 8.8], "Zr100": [9.63, 3.32, 2.13], "Zr101": [2.14, 3.94, 2.8], "Zr102": [8.36, 9.04, 3.54], "Zr103": [10.45, 6.58, 9.86], "Zr104": [5.53, 8.5, 1.83], "Zr105": [5.37, 7.84, 5.46], "Zr106": [7.83, 4.01, 10.19], "Zr107": [4.36, 2.7, 9.4], "Zr108": [0.49, 3.38, 9.95], "Zr109": [6.79, 3.18, 3.46], "Zr110": [2.87, 3.12, 6.61], "Cu111": [7.96, 0.66, 1.93]}}, "gap_in_hse06_ev": 5.06, "gap_in_r2scan_ev": 3.94, "levels": [{"charges": "+3/+2", "above_valence_edge_in_hse06_ev": 0.6, "below_conduction_edge_in_hse06_ev": 4.47, "above_valence_edge_in_r2scan_ev": 0.45}, {"charges": "+2/+1", "above_valence_edge_in_hse06_ev": 2.33, "below_conduction_edge_in_hse06_ev": 2.73, "above_valence_edge_in_r2scan_ev": 1.56}, {"charges": "+1/0", "above_valence_edge_in_hse06_ev": 4.42, "below_conduction_edge_in_hse06_ev": 0.64, "above_valence_edge_in_r2scan_ev": 3.6, "notes_on_hse06": ["Here a carrier lies mainly on the film's atoms beyond the defect's first neighbours at charge 0, in a trap that the film has anyway or that the defect made."]}, {"charges": "0/−1", "above_valence_edge_in_hse06_ev": 4.36, "below_conduction_edge_in_hse06_ev": 0.7, "above_valence_edge_in_r2scan_ev": 3.47, "notes_on_hse06": ["Here a carrier lies mainly on the film's atoms beyond the defect's first neighbours at charge 0, in a trap that the film has anyway or that the defect made."]}, {"charges": "+1/−1", "above_valence_edge_in_hse06_ev": 4.39, "below_conduction_edge_in_hse06_ev": 0.67, "above_valence_edge_in_r2scan_ev": 3.54}], "vertical_levels": [{"from_charge": "+3", "to_charge": "+2", "above_valence_edge_in_hse06_ev": 1.98, "below_conduction_edge_in_hse06_ev": 3.08}, {"from_charge": "+2", "to_charge": "+3", "above_valence_edge_in_hse06_ev": -0.66, "below_conduction_edge_in_hse06_ev": 5.73, "notes_on_hse06": ["Here it lies within the valence band."]}, {"from_charge": "+2", "to_charge": "+1", "above_valence_edge_in_hse06_ev": 3.96, "below_conduction_edge_in_hse06_ev": 1.1}, {"from_charge": "+1", "to_charge": "+2", "above_valence_edge_in_hse06_ev": 0.38, "below_conduction_edge_in_hse06_ev": 4.68}, {"from_charge": "−1", "to_charge": "0", "above_valence_edge_in_hse06_ev": 2.42, "below_conduction_edge_in_hse06_ev": 2.65}], "u_by_charge_in_hse06_ev": {"+2": 1.74}, "gained_by_the_glass_itself_in_hse06_ev": 0.08, "gained_by_the_glass_itself_in_r2scan_ev": 0.05, "states_in_hse06": [{"charge": "+3", "unpaired_electrons": 2, "carriers": "on or beside the defect", "lowest_of_the_charges_tried_at_fermi_levels": "below 0.60 eV", "formation_energy_in_r2scan_ev": -2.97, "correction_included_in_hse06_ev": 1.34, "bonds_of_the_added_Cu": "O at 1.92, O at 1.94, O at 2.00, O at 2.02, O at 2.02, O at 2.04 Å", "atoms_with_most_spin": [{"atom": "Cu111", "spin": 1.04}, {"atom": "O36", "spin": 0.2, "from_the_added_atom_angstrom": 2.0, "bonds": "Al at 1.79, Zr at 2.00, Cu at 2.02 Å"}, {"atom": "O46", "spin": 0.2, "from_the_added_atom_angstrom": 1.9, "bonds": "Al at 1.88, Cu at 1.94, Zr at 2.21, Zr at 2.28 Å"}, {"atom": "O24", "spin": 0.18, "from_the_added_atom_angstrom": 1.9, "bonds": "Al at 1.86, Cu at 1.92, Zr at 2.07, Zr at 2.35 Å"}], "other_minima": [{"uncorrected_energy_over_this_in_hse06_ev": 0.4, "unpaired_electrons": 0}], "unpaired_electrons_tried_in_either_method": [0, 2], "starts": {"HSE06": 2, "r²SCAN": 21}, "largest_force_ev_per_angstrom": 0.035, "relaxed_positions_of_atoms_that_moved_over_0.15_angstrom": {"Al1": [7.95, 6.48, 4.51], "Al4": [2.93, 5.64, 9.84], "Al5": [2.33, 5.87, 5.44], "Al6": [3.72, 1.54, 3.79], "Al7": [2.24, 8.24, 6.95], "Al9": [5.14, 5.08, 1.26], "Al14": [8.88, 5.03, 7.67], "Al17": [6.4, 0.49, 10.01], "O21": [3.42, 7.3, 5.96], "O22": [1.27, 4.42, 5.96], "O24": [5.3, 3.74, 10.81], "O25": [7.4, 2.89, 1.8], "O29": [3.07, 10.95, 3.25], "O30": [9.21, 4.8, 1.03], "O32": [1.08, 7.05, 6.17], "O33": [3.66, 7.26, 9.66], "O36": [5.19, 4.1, 2.76], "O37": [8.03, 10.84, 4.75], "O39": [9.53, 4.67, 9.27], "O40": [3.74, 9.1, 1.05], "O44": [9.07, 5.48, 5.87], "O46": [3.51, 2.2, 2.04], "O47": [9.68, 1.08, 2.32], "O49": [6.82, 3.51, 5.74], "O50": [5.72, 9.15, 6.96], "O52": [8.98, 7.17, 0.25], "O53": [2.39, 5.78, 3.59], "O54": [8.82, 2.61, 4.12], "O56": [5.16, 0.86, 0.45], "O58": [7.47, 7.46, 2.69], "O59": [3.23, 5.06, 1.02], "O61": [8.17, 5.13, 3.31], "O62": [6.26, 5.95, 5.05], "O63": [6.75, 2.11, 9.3], "O64": [6.81, 5.46, 0.64], "O67": [3.66, 1.25, 5.55], "O68": [9.48, 7.48, 4.45], "O69": [6.45, -2.42, 10.48], "O70": [6.4, 0.59, 6.19], "O71": [7.39, 8.3, 5.35], "O72": [0.27, 4.05, 3.5], "O75": [2.61, 2.89, 4.27], "O76": [3.46, 9.12, 8.04], "O77": [1.54, 7.46, 0.5], "O79": [4.83, 6.71, 1.81], "O85": [7.23, 4.47, 8.19], "O86": [3.73, 4.71, 5.98], "O87": [3.72, 4.46, 8.8], "O88": [5.47, 10.61, 8.9], "O89": [2.07, 9.69, 5.79], "O90": [5.6, 1.6, 3.6], "Zr92": [10.19, 3.84, 5.22], "Zr94": [5.54, 4.88, 6.84], "Zr95": [4.45, -0.13, 6.89], "Zr98": [7.68, 9.83, 6.88], "Zr99": [5.38, 8.32, 8.81], "Zr100": [9.6, 3.14, 2.1], "Zr101": [2.23, 3.91, 2.6], "Zr103": [10.51, 6.7, 9.75], "Zr106": [7.59, 3.97, 10.35], "Zr108": [0.33, 3.41, 9.85], "Zr109": [6.87, 3.66, 3.76], "Zr110": [2.81, 2.93, 6.4], "Cu111": [5.42, 2.37, 1.74]}}, {"charge": "+2", "unpaired_electrons": 1, "carriers": "on or beside the defect", "lowest_of_the_charges_tried_at_fermi_levels": "above 0.60 eV and below 2.33 eV", "formation_energy_in_r2scan_ev": -2.52, "correction_included_in_hse06_ev": 0.67, "bonds_of_the_added_Cu": "O at 1.95, O at 1.99, O at 2.03, O at 2.05, O at 2.19 Å", "atoms_with_most_spin": [{"atom": "Cu111", "spin": 0.74}], "other_minima": [{"uncorrected_energy_over_this_in_hse06_ev": 0.12, "unpaired_electrons": 1}], "unpaired_electrons_tried_in_either_method": [1], "starts": {"HSE06": 2, "r²SCAN": 14}, "largest_force_ev_per_angstrom": 0.022, "relaxed_positions_of_atoms_that_moved_over_0.15_angstrom": {"Al1": [8.15, 6.09, 4.68], "Al4": [2.89, 5.58, 9.84], "Al5": [2.43, 5.9, 5.45], "Al6": [3.72, 1.55, 3.77], "Al7": [2.31, 8.25, 6.99], "Al9": [5.15, 5.05, 1.31], "Al17": [6.42, 0.48, 9.91], "O21": [3.56, 7.3, 6.07], "O22": [1.42, 4.49, 6.03], "O24": [5.28, 3.73, 10.81], "O25": [7.44, 2.87, 1.76], "O29": [3.04, 10.96, 3.24], "O30": [9.26, 4.88, 1.03], "O32": [1.16, 7.11, 6.13], "O39": [9.53, 4.66, 9.28], "O44": [9.22, 5.18, 5.82], "O46": [3.5, 2.21, 2.03], "O48": [10.65, 1.3, 5.48], "O49": [6.83, 3.49, 5.69], "O50": [5.55, 8.96, 6.98], "O53": [2.45, 5.81, 3.6], "O56": [5.03, 0.68, 0.18], "O59": [3.23, 5.04, 1.03], "O61": [8.07, 5.13, 3.23], "O62": [6.49, 6.15, 5.34], "O63": [6.78, 2.15, 9.33], "O67": [3.71, 1.27, 5.56], "O72": [0.34, 4.07, 3.55], "O75": [2.62, 2.89, 4.31], "O82": [5.64, 6.45, 8.04], "O85": [7.32, 4.35, 8.13], "O87": [3.55, 4.35, 8.77], "O88": [5.84, 10.74, 8.57], "Zr92": [10.46, 3.56, 5.3], "Zr94": [5.62, 4.9, 6.87], "Zr95": [4.47, -0.16, 6.85], "Zr101": [2.29, 3.9, 2.61], "Zr105": [5.36, 7.91, 5.26], "Zr106": [7.59, 3.96, 10.34], "Zr108": [0.36, 3.4, 9.89], "Zr109": [6.81, 3.51, 3.68], "Zr110": [2.95, 2.96, 6.46], "Cu111": [5.5, 2.23, 1.67]}}, {"charge": "+1", "unpaired_electrons": 0, "carriers": "on or beside the defect", "lowest_of_the_charges_tried_at_fermi_levels": "above 2.33 eV and below 4.39 eV", "formation_energy_in_r2scan_ev": -0.96, "correction_included_in_hse06_ev": 0.25, "bonds_of_the_added_Cu": "O at 1.97, O at 2.05, O at 2.06 Å", "unpaired_electrons_tried_in_either_method": [0, 2], "starts": {"HSE06": 1, "r²SCAN": 19}, "largest_force_ev_per_angstrom": 0.023, "relaxed_positions_of_atoms_that_moved_over_0.15_angstrom": {"Al4": [2.87, 5.55, 9.81], "Al5": [2.43, 5.9, 5.43], "Al6": [3.73, 1.54, 3.76], "Al7": [2.28, 8.24, 7.0], "Al14": [8.98, 4.9, 7.65], "Al17": [6.4, 0.45, 9.86], "O21": [3.54, 7.33, 6.03], "O22": [1.43, 4.48, 6.03], "O24": [5.34, 3.86, 10.6], "O25": [7.55, 2.91, 1.71], "O29": [3.06, 10.92, 3.24], "O30": [9.69, 5.19, 1.14], "O32": [1.14, 7.09, 6.13], "O39": [9.44, 4.64, 9.35], "O42": [1.14, 5.29, 9.62], "O46": [3.35, 2.16, 2.04], "O50": [5.55, 8.91, 6.96], "O53": [2.47, 5.81, 3.58], "O55": [9.37, 3.03, 7.19], "O56": [5.03, 0.67, 0.15], "O59": [3.23, 5.02, 1.0], "O62": [6.53, 6.17, 5.32], "O63": [6.75, 2.1, 9.25], "O67": [3.66, 1.22, 5.56], "O72": [0.41, 3.97, 3.57], "O75": [2.76, 2.96, 4.34], "O82": [5.63, 6.43, 8.03], "O87": [3.44, 4.3, 8.7], "O88": [5.83, 10.63, 8.56], "O90": [5.6, 1.55, 3.63], "Zr92": [10.48, 3.53, 5.32], "Zr94": [5.64, 4.9, 6.82], "Zr95": [4.45, -0.19, 6.83], "Zr101": [2.33, 3.85, 2.58], "Zr105": [5.36, 7.89, 5.24], "Zr106": [7.51, 3.86, 10.28], "Zr108": [0.36, 3.39, 9.88], "Zr109": [6.75, 3.39, 3.57], "Zr110": [2.98, 2.97, 6.46], "Cu111": [5.99, 1.59, 1.6]}}, {"charge": "0", "unpaired_electrons": 1, "carriers": "some trapped elsewhere in the film", "formation_energy_in_r2scan_ev": 2.64, "bonds_of_the_added_Cu": "O at 1.95, O at 2.00, O at 2.08 Å", "atoms_with_most_spin": [{"atom": "Zr106", "spin": 0.4, "from_the_added_atom_angstrom": 3.3, "bonds": "O at 2.07, O at 2.17, O at 2.21, O at 2.22, O at 2.24, O at 2.29, O at 2.32 Å"}, {"atom": "Zr100", "spin": 0.28, "from_the_added_atom_angstrom": 4.1, "bonds": "O at 2.13, O at 2.16, O at 2.19, O at 2.20, O at 2.23, O at 2.25, O at 2.26, O at 2.48 Å"}], "other_minima": [{"uncorrected_energy_over_this_in_hse06_ev": 0.64, "unpaired_electrons": 1, "carriers": "on or beside the defect"}], "unpaired_electrons_tried_in_either_method": [1], "starts": {"HSE06": 3, "r²SCAN": 22}, "largest_force_ev_per_angstrom": 0.02, "relaxed_positions_of_atoms_that_moved_over_0.15_angstrom": {"Al4": [2.87, 5.55, 9.82], "Al5": [2.42, 5.9, 5.44], "Al6": [3.7, 1.56, 3.77], "Al14": [9.0, 4.91, 7.71], "Al17": [6.39, 0.42, 9.86], "O21": [3.53, 7.34, 6.03], "O22": [1.42, 4.49, 6.03], "O24": [5.28, 3.88, 10.66], "O25": [7.48, 2.79, 1.75], "O29": [3.04, 10.93, 3.26], "O30": [9.92, 5.44, 1.27], "O32": [1.13, 7.1, 6.13], "O39": [9.43, 4.67, 9.45], "O42": [1.15, 5.3, 9.62], "O44": [9.24, 5.18, 5.85], "O46": [3.3, 2.18, 2.06], "O50": [5.55, 8.92, 6.95], "O51": [0.84, 3.3, 1.19], "O53": [2.46, 5.82, 3.6], "O55": [9.41, 3.06, 7.24], "O56": [5.01, 0.64, 0.16], "O59": [3.19, 5.06, 1.03], "O62": [6.53, 6.16, 5.29], "O63": [6.7, 2.07, 9.23], "O64": [6.97, 5.38, 0.74], "O67": [3.63, 1.23, 5.57], "O72": [0.37, 4.01, 3.55], "O75": [2.72, 2.98, 4.36], "O82": [5.64, 6.46, 7.98], "O87": [3.45, 4.31, 8.71], "O88": [5.81, 10.58, 8.58], "O90": [5.57, 1.54, 3.66], "Zr92": [10.45, 3.56, 5.28], "Zr94": [5.66, 4.9, 6.81], "Zr95": [4.44, -0.19, 6.84], "Zr101": [2.26, 3.87, 2.59], "Zr103": [10.37, 6.56, 10.09], "Zr105": [5.35, 7.88, 5.25], "Zr106": [7.48, 3.85, 10.34], "Zr108": [0.34, 3.4, 9.86], "Zr109": [6.75, 3.35, 3.58], "Zr110": [2.97, 2.99, 6.48], "Cu111": [5.96, 1.49, 1.63]}}, {"charge": "−1", "unpaired_electrons": 0, "carriers": "on or beside the defect", "lowest_of_the_charges_tried_at_fermi_levels": "above 4.39 eV", "formation_energy_in_r2scan_ev": 6.11, "correction_included_in_hse06_ev": -0.11, "bonds_of_the_added_Cu": "O at 2.15, Al at 2.40, Zr at 2.86 Å", "other_minima": [{"uncorrected_energy_over_this_in_hse06_ev": 0.23, "unpaired_electrons": 0}], "unpaired_electrons_tried_in_either_method": [0], "starts": {"HSE06": 2, "r²SCAN": 21}, "largest_force_ev_per_angstrom": 0.042, "relaxed_positions_of_atoms_that_moved_over_0.15_angstrom": {"Al1": [8.19, 5.98, 4.71], "Al2": [0.12, 9.41, 8.41], "Al4": [2.84, 5.53, 9.8], "Al5": [2.5, 5.91, 5.41], "Al6": [3.72, 1.54, 3.76], "Al7": [2.38, 8.22, 6.93], "Al9": [5.2, 5.01, 1.26], "Al11": [8.2, 6.15, 1.68], "Al12": [6.13, 11.0, 4.56], "Al13": [10.21, 7.23, 6.24], "Al14": [9.0, 4.9, 7.71], "Al17": [6.49, 0.36, 10.06], "Al19": [8.14, 8.81, 10.09], "O21": [3.64, 7.35, 5.96], "O22": [1.48, 4.51, 6.06], "O24": [5.32, 3.87, 10.6], "O25": [7.6, 2.91, 1.79], "O28": [7.5, 8.36, 8.5], "O29": [3.04, 10.93, 3.24], "O30": [9.76, 5.25, 1.29], "O31": [9.93, 8.85, 9.64], "O32": [1.22, 7.08, 6.06], "O34": [8.1, 10.61, 10.03], "O35": [8.66, 0.67, 7.27], "O37": [7.91, 11.11, 4.19], "O38": [4.11, 8.18, 3.5], "O39": [9.37, 4.69, 9.44], "O42": [1.1, 5.32, 9.66], "O43": [10.08, 9.03, 6.67], "O44": [9.29, 5.14, 5.87], "O46": [3.3, 2.16, 2.05], "O47": [9.96, 1.31, 2.35], "O50": [5.58, 8.9, 6.98], "O51": [0.88, 3.37, 1.26], "O52": [8.73, 7.16, 0.32], "O53": [2.5, 5.82, 3.57], "O55": [9.37, 3.04, 7.26], "O56": [4.83, 0.66, -0.02], "O58": [7.43, 7.54, 2.61], "O59": [3.24, 5.05, 1.01], "O60": [1.96, 10.43, 9.93], "O61": [8.1, 5.05, 3.25], "O62": [6.57, 6.26, 5.39], "O63": [6.76, 2.08, 9.28], "O64": [6.96, 5.31, 0.75], "O65": [1.35, 8.18, 8.46], "O67": [3.67, 1.25, 5.6], "O69": [6.4, -2.16, 10.42], "O70": [6.37, 0.56, 6.13], "O71": [7.44, 8.93, 5.52], "O72": [0.45, 3.99, 3.66], "O75": [2.78, 2.97, 4.37], "O82": [5.57, 6.36, 8.15], "O83": [6.26, 9.5, 3.49], "O87": [3.35, 4.23, 8.72], "O88": [5.85, 10.62, 8.64], "O89": [2.05, 9.68, 5.8], "Zr92": [10.54, 3.5, 5.41], "Zr93": [9.62, 0.54, 11.1], "Zr94": [5.66, 4.95, 6.83], "Zr95": [4.46, -0.16, 6.91], "Zr98": [7.47, 9.87, 7.28], "Zr101": [2.35, 3.87, 2.61], "Zr103": [10.33, 6.69, 9.99], "Zr105": [5.49, 8.07, 5.16], "Zr106": [7.48, 3.82, 10.32], "Zr108": [0.35, 3.42, 9.94], "Zr109": [6.69, 3.32, 3.56], "Zr110": [3.01, 2.99, 6.52], "Cu111": [7.18, 0.8, 1.73]}}]}